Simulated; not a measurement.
{"formula": "La2FeCuN", "space_group": "P4/mmm", "property": "optical response and colour of a metal", "method": {"name": "r²SCAN", "program": "dft", "known_error": "In our tests on 21 metals, its reflectance near 633 nm missed the measured one by 4 percentage points in the median, but by 19 to 28 in copper, TiN and AuAl₂, and in an earlier test by 38 in VN."}, "notes": ["The spectrum is that of independent particles, without local fields or spin–orbit coupling. The free electrons' damping isn't calculated, but taken as 0.1 eV. The transitions between bands are smeared by 0.1 eV, and their lifetimes, which would smooth peaks and dips, are left out.", "A reflectance is a flat surface's at normal incidence, and the colour is that of its mirror reflection in daylight. They and ε are means over polarisations. The film is free-standing and has that mean ε, and the sunlight is AM1.5G. The sphere is far smaller than the wavelength, and a value for a range is a mean over photon energy.", "r²SCAN puts the filled d bands of Cu too high, so any transitions from them begin too low, in a true metal by some tenths of an eV. These are the figures of the magnetic order that is given, and can change much with that order. The plasma energy and colour can be far off if the moments are false. r²SCAN misplaces the f levels of La, so the transitions from or to them are unreliable.", "The lowest plasmon is taken as the first energy at which ε₁ rises through zero with an ε₂ under 2, or under 5 if that zero is sharp. The strongest peak of energy loss can lie far higher. Over 8 eV ε₁ often grazes zero, so the plasmon can be many eV wide, and another zero could have counted. Its energy hasn't been tested against measurement.", "The remaining notes are on the crystal's structure and ground state.", "r²SCAN can give a metal moments that are too large, or that the real one lacks, and can choose the wrong order.", "r²SCAN puts the magnetic metals Cr, Fe and Co too low in energy beside many of their compounds, so this crystal's energy above the hull may be too high."], "values": {"unscreened_plasma_energy_of_free_electrons_eV": 3.16, "polarisation_of_plasmon_and_onset": "none, as they are those of the mean ε", "lowest_plasmon_eV": 11.46, "interband_onset_eV": null, "reflectance_percent": {"450 nm": 47, "550 nm": 47, "633 nm": 46, "650 nm": 47}, "permittivity_at_633_nm": {"ε1": 0.87, "ε2": 14}, "interband_ε2": {"0.5 eV": 42, "0.75 eV": 50, "1 eV": 28, "1.25 eV": 18, "1.5 eV": 16, "2 eV": 14, "3 eV": 9.7, "5 eV": 6.5}, "colour_CIELAB": {"L*": 74, "a*": -2, "b*": 0, "C*": 2}, "sunlight_absorbed_by_an_opaque_piece_percent": 47, "daylight_through_a_10_nm_film_percent": 31, "width_of_hyperbolic_range_eV": 0.0, "absorption_of_a_small_sphere_in_water_um2_per_um3": {"400 to 700 nm": 21, "700 to 1350 nm": 8.0}, "mean_interband_ε2_from_800_to_2500_nm": 30}, "structure": {"cell": {"a": 5.254, "c": 3.655}, "sites": [["La", "2e", 0, 0.5, 0.5], ["Fe", "1a", 0, 0, 0], ["Cu", "1c", 0.5, 0.5, 0], ["N", "1b", 0, 0, 0.5]], "relaxed_in": "r²SCAN", "starting_structure": "a calculated one from the Alexandria database"}, "ground_state": {"method": "r²SCAN", "program": "dft", "energy_above_hull_meV_per_atom": 99, "magnetic_order": "antiferromagnetic"}, "notes_on_the_results": {"notes": ["The free electrons' plasma energy is 3.16 eV (3.2 across c and 3.1 along c). The mean ε₁ first rises through zero at 0.59 eV, but with an ε₂ of 50 that is too damped to count as a plasmon. The lowest zero that is sharp, or has little loss, is the plasmon at 11.46 eV.", "The mean ε₂ of the transitions between bands is already over 1 at 0.3 eV, the lowest energy that is looked at, so no onset is given. A clear window, in which it stays under 1 just above the plasmon, is looked for only where the plasmon lies under 5 eV.", "At 633 nm, by axis, ε is −0.50 + 17i across c and 3.6 + 9.8i along c. Depending on the polarisation, it reflects 51% across c and 37% along c, a contrast of 15 points by the unrounded values.", "The absorption of a small sphere of it in water has no strong, clear peak between 0.5 and 5 eV, but rises to 71 μm² per μm³ by 5 eV. The sphere's plasmon needs ε₁ near −3.5 and a small ε₂.", "From 6.03 eV to 7.62 eV, ε₁ is negative for one polarisation and positive for another, and that is the widest of several such stretches. But to count as hyperbolic it has to be larger in size than ε₂ in both, and no such range is 0.05 eV wide. Within that stretch it comes nearest at 6.72 eV, where ε is 0.59 + 3.8i across c and −2.4 + 5.0i along c."]}, "run_times": {"this_property": ["r²SCAN single point with independent-particle optics (10 atoms, 490 k-points, 245-point k-mesh for the optics, 181 bands, k·p interpolation between the k-points, spin-polarised): 60 s on 16 vCPUs (AMD EPYC)."]}}